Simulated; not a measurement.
{"step": "SiH2CH3* → CH3* + SiH2*", "face": "C54-TiSi₂(111)", "about": "Part of a network of reactions for the thermal atomic layer deposition of TiSi2 on itself. The slab was cut from the crystal at rev-vdW-DF2's lattice (a = 4.805, b = 8.267, c = 8.541 Å), and is 6.9 Å thick, with its lowest 42% of atoms held and Si outermost. In rev-vdW-DF2 it had the lowest surface energy of 26 endings of 9 low-index faces that aren't polar, each in its smallest cell, at chemical potentials midway between those of the film's equilibria with its two neighbouring solids. In rev-vdW-DF2's tests of this slab with Cl, CO and an adatom, a finer k-mesh than the energies' moved an energy of adsorption by up to 0.01 eV (1.1%), a wider cell (where the site was the same) by 0.006 eV (0.5%), and more held layers by 0.04 eV (3.5%), where the percentages are of those energies' mean size. The film is taken to be this form of the crystal, though it may grow in another, or be amorphous.", "method": "Plane-wave PAW DFT in our DFT code. rev-vdW-DF2 made the structures and vibrations, from starts that learned potentials proposed, and r²SCAN+rVV10, optB88-vdW and RPBE are single points on those structures. optB88-vdW is close kin to rev-vdW-DF2, so their agreement shows little, and RPBE has no dispersion, so it binds large fragments too weakly. A star marks what is adsorbed. Each fragment is alone in its cell on a clean face, where a film that grows is crowded and rough. Energies are electronic, with no zero-point energy unless they say so. The slab is Ti24Si48, with its lowest 30 atoms held, in a cell of 1.36 nm² by 22.5 Å, with a dipole correction. Its k-mesh is 2×2 shifted for structures and 3×3 for energies, which are extrapolated from a Gaussian smearing of 0.2 eV. Each energy had a search for lower electronic states. rev-vdW-DF2's also tested for a magnet, and the other methods have spin only where it found one. Wavenumbers are with the slab held still, so by the reduced mass the stretch of a bond to one of its atoms is too low, by up to about half where that atom is much the lighter. Reactants and products are each at their lowest found, and apart, from runs that aren't among those timed here. Atoms count as bonded within 1.22 times the sum of their covalent radii plus 0.1 Å, and hollows of different stacking aren't told apart.", "search": "The learned potential PET-MAD began 18 scans and 40 guesses with the bonds half made, and refined the lowest, which it also tried at 24 other places. Another learned potential climbed from 32 copies of the lowest tops. DFT tried 4 of the lowest paths, and a lower one may exist. Moves between sites and conformers are taken to be faster than the step. One calculator jumped between all these structures, which is the likely cause of any warning on its trajectory's energy.", "known_errors": ["Against 15 barriers of small molecules on Ru, Rh, Ir and NiAl, derived from measurements (three are those of functionals that match molecular beams, one of them RPBE), the mean absolute error was 0.41 eV (46% of the mean size) in rev-vdW-DF2, 0.50 (55%) in r²SCAN+rVV10, 0.35 (39%) in optB88-vdW and 0.16 (18%) in RPBE. On average rev-vdW-DF2 put the 7 from the gas 0.56 eV (77%) too low, the 5 splittings on the surface 0.29 eV (31%) too low and the 3 recombinations 0.28 eV (22%) too high. In rev-vdW-DF2, 29 differences between them of over 0.2 eV (0.87 on average) were 58% off, and 86% had the right sign. So rev-vdW-DF2 missed our pass mark (0.2 eV and 25%, with differences under 50% off and 85% right in sign). RPBE met it. Trends between faces are barely tested. No measured case had a halogen, a precursor or a large ligand, or was on Mo or a silicide.", "A random 162 steps were searched again on PET-MAD alone, about three times as hard and from another seed. In rev-vdW-DF2 its top was over 0.1 eV lower (about 14% of a typical barrier) in 24, and that much higher in 11. Only 10 of the lower ones were converged saddles that lead to the products, and those were at most 0.5 eV lower.", "As a test of the program alone, VASP made r²SCAN+rVV10 single points on the same structures for 1099 steps of smaller fragments without spin. Its barriers differed from our DFT code's by a mean 0.004 eV (0.6% of their mean size), and by at most 0.03."], "outcome": "The top is a saddle that was converged on DFT's forces, with a negative curvature along its mode. DFT relaxations from its two sides gave the structures before and after it. Those could stop at 0.05 eV/Å, so either may be a shelf and no true minimum.", "top_above_the_reactants_eV": {"rev-vdW-DF2": 0.85, "r²SCAN+rVV10": 0.92, "optB88-vdW": 0.88, "RPBE": 0.85, "range": "0.07 eV, 8% of their mean size (0.07 eV without RPBE)"}, "reaction_energy_eV": {"rev-vdW-DF2": 0.24, "r²SCAN+rVV10": 0.23, "optB88-vdW": 0.3, "RPBE": 0.34, "range": "0.11 eV, 40% of their mean size (0.07 eV without RPBE)", "signs": "agree"}, "rates": {"about": "By transition-state theory, at kT/h over the highest in free energy of the top and the two sides, with no tunnelling, diffusion or count of equivalent paths. Where two fragments meet, a constant is per site, and is to be multiplied by both coverages. The adsorbate's atoms vibrate harmonically on a rigid slab, with imaginary modes and those under 50 cm⁻¹ raised to that, which understates the entropy of what is loosely bound.", "°C": [200, 300, 400], "forward": {"rev-vdW-DF2_zero_point_change_to_the_top_eV": -0.04, "rev-vdW-DF2_prefactor_over_the_top_at_300_°C_per_s": "3.8e+12", "log10_rate_constant_per_s": {"rev-vdW-DF2": [3.9, 5.5, 6.6], "r²SCAN+rVV10": [3.2, 4.9, 6.0], "optB88-vdW": [3.5, 5.1, 6.3], "RPBE": [3.9, 5.5, 6.6], "range": [0.7, 0.6, 0.6], "range_without_RPBE": [0.7, 0.6, 0.6]}}, "backward": {"rev-vdW-DF2_zero_point_change_to_the_top_eV": 0.01, "rev-vdW-DF2_prefactor_over_the_top_at_300_°C_per_s": "8.2e+12", "log10_rate_constant_per_s": {"rev-vdW-DF2": [6.4, 7.5, 8.3], "r²SCAN+rVV10": [5.4, 6.8, 7.7], "optB88-vdW": [6.6, 7.7, 8.5], "RPBE": [7.4, 8.4, 9.0], "range": [2.0, 1.6, 1.3], "range_without_RPBE": [1.2, 0.9, 0.8]}}}, "in_rev-vdW-DF2": {"apart": {"SiH2CH3*": "Si to 1 Si and 1 Ti; H to 1 Ti", "CH3*": "C to 1 Si", "SiH2*": "Si to 2 Si and 1 Ti"}, "along_the_path": {"before": {"eV_against_the_top_on_the_structures_mesh": -0.83, "parting_C1–Si5_Å": 1.88, "bonded": "Si to 1 Si and 1 Ti; H to 1 Ti"}, "top": {"eV_against_the_top_on_the_structures_mesh": 0.0, "parting_C1–Si5_Å": 2.26, "bonded": "C to 1 Si; Si to 1 Si and 1 Ti"}, "after": {"eV_against_the_top_on_the_structures_mesh": -0.49, "parting_C1–Si5_Å": 3.29, "bonded": "C to 1 Si; Si to 1 Si and 1 Ti"}}, "at_the_top": {"bonds_to_the_slab_Å": {"C1–Si(s)": [2.16], "Si5–Si(s)": [2.44], "Si5–Ti(s)": [2.56]}, "own_bonds_Å": {"C1–H2": 1.1, "C1–H3": 1.1, "C1–H4": 1.1, "C1–Si5": 2.26, "Si5–H6": 1.5, "Si5–H7": 1.5}, "bader_charge_e": -0.4, "bader_charges_e": {"C1": -0.68, "H2": 0.05, "H3": 0.04, "H4": 0.05, "Si5": 1.43, "H6": -0.64, "H7": -0.64}, "work_function_eV": {"clean": 4.68, "with_it": 4.43}, "d_band_centre_of_the_bonded_atoms_when_clean_eV": 1.13, "largest_move_of_a_slab_atom_Å": 0.29, "wavenumbers_cm-1": "194i 67 89 144 161 295 360 426 615 638 734 756 909 1189 1369 1389 2072 2090 2918 2984 3040", "structure_Å": "C1 0.00 0.00 2.24; H2 -1.08 -0.16 2.41; H3 0.52 -0.96 2.14; H4 0.37 0.46 3.18; Si5 1.09 1.85 1.54; H6 2.28 1.45 2.38; H7 0.27 2.75 2.41; Si(s) -0.33 0.43 0.15; Ti(s) 1.13 2.23 -0.99"}}, "run_times": ["a search for a fragment's poses with the learned potential PET-MAD (79 atoms): 230 s on 16 vCPUs (AMD EPYC).", "a search for a step's saddles with the learned potential PET-MAD (79 atoms): 851 s on 16 vCPUs (AMD EPYC).", "rev-vdW-DF2 search for a saddle and its ends in our DFT code, with the learned potential PET-MAD choosing the steps, 2 runs (79 atoms): 432 to 933 s each on 16 vCPUs (AMD EPYC).", "rev-vdW-DF2 relaxation of a slab in our DFT code (72 atoms): 25 s on 16 vCPUs (AMD EPYC).", "rev-vdW-DF2 single point on a slab in our DFT code, with a search for lower electronic states, 3 runs (72 to 79 atoms): 15 to 288 s each on 16 vCPUs (AMD EPYC).", "r²SCAN+rVV10 single point on a slab in our DFT code, with a search for lower electronic states, 2 runs (72 to 79 atoms): 68 to 163 s each on 16 vCPUs (AMD EPYC).", "optB88-vdW single point on a slab in our DFT code, with a search for lower electronic states, 2 runs (72 to 79 atoms): 23 to 57 s each on 16 vCPUs (AMD EPYC).", "RPBE single point on a slab in our DFT code, with a search for lower electronic states, 2 runs (72 to 79 atoms): 29 to 31 s each on 16 vCPUs (AMD EPYC, Intel Xeon).", "searches for saddles and their ends with a learned potential, and not DFT (79 atoms): 8 s on one shared H100.", "rev-vdW-DF2 force constants of an adsorbate by finite differences in our DFT code, 2 runs (79 atoms): 229 to 360 s each on 16 vCPUs (AMD EPYC)."]}